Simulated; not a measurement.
{"formula": "BiCdSe2Cl", "space_group": "C2/m", "property": "Bader charges", "method": {"name": "r²SCAN+rVV10, with Bader's analysis of the density", "program": "our DFT code", "known_error": "In our tests on over 100 crystals, our DFT code's and VASP's mean charges of an element differed by 0.01 e in the median, and by about 0.3 e at most, in perchlorates, where our DFT code's match a calculation with all the electrons."}, "notes": ["Sites are numbered by element in the order of the structure's list, and are given only where an element's atoms differ by 0.05 e or more.", "A Bader charge is not an oxidation state: in a salt it's usually smaller, and in an alloy it also counts how the atoms share the space.", "Our own script averages the atoms' charges, and gives any maximum of the density on a bond between two like atoms of a non-metal or metalloid to those atoms.", "The values leave out spin–orbit coupling.", "The remaining notes are on the crystal's structure and ground state.", "Without spin–orbit coupling, the gap in r²SCAN+rVV10 of a compound of Pb, Bi or Po can be far wider than the real one, as it is in PbTe and Bi₂Te₃.", "With spin–orbit coupling a gap in r²SCAN+rVV10 is usually too narrow, so it needn't be nearer the real one than the gap without."], "caution": "The crystal's structure or ground state is in some doubt; see the notes after the results.", "structure": {"cell": {"a": 13.214, "b": 4.077, "c": 9.764, "beta": 92.37}, "sites": [["Bi", "4i", 0.2712, 0, 0.2953], ["Cd", "2a", 0, 0, 0], ["Cd", "2c", 0, 0, 0.5], ["Se", "4i", 0.087, 0, 0.7553], ["Se", "4i", 0.3587, 0, 0.555], ["Cl", "4i", 0.3723, 0, 0.9221]], "relaxed_in": "r²SCAN+rVV10", "starting_structure": "a calculated one from the Alexandria database"}, "values": {"mean_charges_e": {"Bi": 1.21, "Cd": 0.99, "Se": -0.75, "Cl": -0.7}, "charges_of_unlike_sites_e": {"Cd1": 1.1, "Cd2": 0.89}, "mean_basin_volumes_Å3": {"Bi": 24.8, "Cd": 17.3, "Se": 29.3, "Cl": 30.6}}, "ground_state": {"method": "r²SCAN+rVV10", "program": "our DFT code", "energy_above_hull_meV_per_atom": 15, "magnetic_order": "none"}, "notes_on_the_results": {"notes": ["The remaining notes are on the crystal's structure and ground state.", "The crystal lies 15 meV per atom above another structure of this formula, one from our own calculations in space group Pnma."]}, "run_times": {"this_property": ["Our DFT code, r²SCAN+rVV10 single point with Bader charges (10 atoms, 144 k-points): 54 s on 4 vCPUs (Intel Xeon)."]}}